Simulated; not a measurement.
{"formula": "Y2PdPt3In2", "space_group": "P3m1", "property": "orbital make-up of the electronic states", "method": {"name": "r²SCAN, with Löwdin's projections of the states", "program": "our DFT code", "known_error": "In our tests on 61 crystals, our DFT code and VASP agreed within 0.05 eV on a centre and 1 point on a share nine times in ten, but another choice of orbitals often changes a share by 10 to 60% of itself, and typically moves a centre by 0.1 eV, or by 0.3 for an early metal's d and 0.7 for a metal's p."}, "notes": ["Our DFT code projects the states on free atoms' orbitals, made orthogonal by Löwdin's method, and our own script averages over energy, so counts and shares are approximate.", "A shell's centre is the mean energy of the middle 80% of its filled states, over all its element's atoms, and its marks are the means around their 10% and 90% points. Its count includes its share of the bonds, so a formally empty shell has one too.", "Energies are from the Fermi level, and states are counted down to −12 eV, or −17 for Y 4d, In 5s and In 5p. A shell may have gaps between its marks, so its centre is a mean and needn't be a level. Weight in a distant band can pull a mark far out, and the centre too.", "Densities of states are of both spins, and are converged to about 5%, except beside narrow peaks and in dips. Those at the Fermi level are averaged over about 0.1 eV, so beside a steep edge they take in its tail.", "The rest of the states lies in shells that aren't named, such as most elements' outer s, or in no orbital, as between the atoms. Most metals' empty p shells aren't projected on, so their neighbours' counts and shares take in part of that weight.", "The d shell of Y is wide enough to take in part of the neighbours' states, so its weight in the filled states and at the Fermi level can be too high.", "These states are calculated without spin–orbit coupling, which would split In 5p and Pt 5d."], "structure": {"cell": {"a": 4.553, "c": 8.999}, "sites": [["Y", "1a", 0, 0, 0], ["Y", "1b", "1/3", "2/3", 0.4949], ["Pd", "1a", 0, 0, 0.6612], ["Pt", "1a", 0, 0, 0.341], ["Pt", "1b", "1/3", "2/3", 0.1568], ["Pt", "1b", "1/3", "2/3", 0.8348], ["In", "1c", "2/3", "1/3", 0.2491], ["In", "1c", "2/3", "1/3", 0.7502]], "relaxed_in": "r²SCAN", "starting_structure": "a calculated one from the Open Quantum Materials Database"}, "values": {"filled_shells": {"Y 4d": {"electrons_per_atom": 2.0, "centre_eV": -2.77, "lower_mark_eV": -5.9, "upper_mark_eV": -0.4}, "Pd 4d": {"electrons_per_atom": 9.3, "centre_eV": -3.1, "lower_mark_eV": -4.5, "upper_mark_eV": -1.8}, "Pt 5d": {"electrons_per_atom": 9.0, "centre_eV": -3.25, "lower_mark_eV": -4.7, "upper_mark_eV": -1.8}, "In 5s": {"electrons_per_atom": 1.2, "centre_eV": -6.21, "lower_mark_eV": -8.1, "upper_mark_eV": -1.4}, "In 5p": {"electrons_per_atom": 2.1, "centre_eV": -3.31, "lower_mark_eV": -5.8, "upper_mark_eV": -0.4}}, "states_at_the_fermi_level_per_eV_per_atom": 0.57, "mean_states_per_eV_per_atom_in_ranges_from_the_fermi_level": {"−1.5 to 0 eV": 0.46, "−0.3 to 0 eV": 0.46, "0 to 0.3 eV": 0.56, "0 to 1.5 eV": 0.44}, "shares_at_the_fermi_level_percent": {"In 5p": 36, "Y 4d": 28, "Pt 5d": 15, "Pd 4d": 4, "In 5s": 2, "the rest": 15}, "states_at_the_fermi_level_per_eV_per_atom_of_its_element": {"Y 4d": 0.65, "Pd 4d": 0.19, "Pt 5d": 0.22, "In 5s": 0.047, "In 5p": 0.83}}, "ground_state": {"method": "r²SCAN", "program": "our DFT code", "energy_above_hull_meV_per_atom": 0, "magnetic_order": "none"}, "notes_on_the_results": {"notes": ["Within 1.5 eV of the Fermi level the density of states, per eV and atom and averaged over about 0.1 eV, is highest (0.79) at the lower end of that range. Within 1.5 eV of the Fermi level it is lowest (0.20) at +0.80 eV."]}, "run_times": {"this_property": ["Our DFT code, r²SCAN single point with density of states (8 atoms, 324 k-points, 2,312-point k-mesh for the density of states): 27 s on 16 vCPUs (AMD EPYC)."]}}